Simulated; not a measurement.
{"formula": "MnIr", "space_group": "P4/mmm", "property": "a calculation that gave no result", "of": {"calculation": "a search for hops in a learned potential", "settings": {"ion": "Ir", "by": "vacancy"}}, "method": {"name": "a search for hops in a learned potential, for the crystal as relaxed in r²SCAN", "program": "UPET 0.3.1, and the DFT code"}, "notes": ["The remaining notes are on the crystal's structure and ground state.", "r²SCAN can give a metal moments that are too large, or that the real one lacks, and can choose the wrong order.", "r²SCAN's large moments on Mn made several metals' volumes over 5% too large in our tests."], "structure": {"cell": {"a": 2.739, "c": 3.613}, "sites": [["Mn", "1a", 0, 0, 0], ["Ir", "1d", 0.5, 0.5, 0.5]], "relaxed_in": "r²SCAN", "starting_structure": "a measured one from the Crystallography Open Database"}, "ground_state": {"method": "r²SCAN", "program": "dft", "energy_above_hull_meV_per_atom": 0, "magnetic_order": "antiferromagnetic"}, "notes_on_the_results": {"notes": ["No barrier is given for Ir by vacancies in all three directions, since the lowest path that was found between Ir's own sites needs a hop of 3.61 Å, while Mn's lie 2.65 Å from them, so that a cycle of jumps through those, which isn't tried, may be lower. So DFT had no sound path to calculate. The search ran in the learned potential PET-OMat, in a supercell of 64 atoms that repeats every 10.6 Å, with the crystal's lattice held. The vacancy and its saddles were then relaxed again in a cell of 256 atoms (15.5 Å), whose energies are given. Energies are counted from the vacancy's lowest form. The lowest hops are one of 2.74 Å along a, with its saddle at 1.92 eV; one of 3.61 Å along c, at 3.91 eV. Of 4 candidate hops, 2 were followed to a saddle. As the potential relaxes them, without DFT, the hops that it followed to a saddle cross the crystal in all three directions at 3.91 eV, which fails a check and may be far off. That figure doesn't count as a value. Every barrier, place, length and energy here, but the perfect crystal's, comes from structures that the learned potential relaxed and DFT didn't. In the supercell the potential has 1.83 eV for the saddle that limits its own easiest path, and on the same structures, with no atom moved, a second potential, MACE-MPA-0, has 1.73 eV."]}, "run_times": {"this_calculation": ["The learned potential PET-OMat, relaxations and nudged elastic bands for a vacancy's hops (63 atoms, at least 2 paths, minima and saddles relaxed again with 255 atoms): 2.4 min on 16 vCPUs (AMD EPYC)."]}}